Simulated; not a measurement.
{"formula": "Mg2Cd2TeSe3", "space_group": "C2", "property": "point defect", "of": {"defect": "Mg vacancy"}, "method": {"name": "HSE06 supercell at one k-point, with the atoms held where r²SCAN+rVV10 left them after a search in PBEsol, and corrected for its size", "program": "VASP 6.6.1, with our DFT code for the band gap and the permittivities, and pydefect 0.10.1 for the correction", "known_error": "This sort of defect wasn't checked systematically, but donors' levels deeper than 0.1 eV were 0.3 eV from measured ones on average, and anion vacancies' 0.5 eV; it binds localised holes less deeply than our study in r²SCAN, by up to 2 eV in the widest gaps."}, "notes": ["Charges from +4 to −2 were calculated, in a supercell of 48 atoms whose images lie 11.5 Å apart. There, at one mean-value k-point, away from Γ, VASP relaxed 50 defect structures with PBEsol, and then, with r²SCAN+rVV10, the best at each charge that the defect held. A relaxation stops, often at its first step in the second functional, once it is predicted to gain under 4 meV more in the first or 8 meV in the second, and that gain is counted. One that runs out of steps may have up to 50 meV left. The size correction (after Kumagai and Oba) uses a static permittivity of 8.2 to 8.3 by axis.", "At a charge of 0 or above, the vacancy's holes can bond the anions around it in many ways. So further starting structures brought those anions together, or moved one towards the empty site. The most promising new structures, if any, were also relaxed in r²SCAN+rVV10, and count where it finds them clearly lower. A still lower one isn't ruled out.", "The remaining notes are on the crystal's structure and ground state.", "The gap in r²SCAN+rVV10 is typically 20 to 30% too narrow, by our tests.", "With spin–orbit coupling a gap in r²SCAN+rVV10 is usually too narrow, so it needn't be nearer the real one than the gap without."], "caution": "Some of these results are doubtful; see the notes after them.", "structure": {"cell": {"a": 13.672, "b": 6.128, "c": 6.129, "beta": 116.44}, "sites": [["Mg", "4c", 0.132, 0, 0.3975], ["Cd", "4c", 0.128, 0.4753, 0.8691], ["Te", "2a", 0, 0.7496, 0], ["Se", "2b", 0, 0.2245, 0.5], ["Se", "4c", 0.25, 0.2359, 0.2595]], "relaxed_in": "r²SCAN+rVV10", "starting_structure": "a calculated one from the Open Quantum Materials Database"}, "values": {"host_band_gap_eV": 2.38, "stable_charges": [2, 0, -1, -2], "further_charges_may_be_stable": true, "transition_levels": [{"charges": "+2/0", "above_valence_band_eV": 0.73, "below_conduction_band_eV": 1.66}, {"charges": "0/-1", "above_valence_band_eV": 1.14, "below_conduction_band_eV": 1.25}, {"charges": "-1/-2", "above_valence_band_eV": 1.16, "below_conduction_band_eV": 1.23}]}, "ground_state": {"method": "r²SCAN+rVV10", "program": "our DFT code", "energy_above_hull_meV_per_atom": 49, "magnetic_order": "none"}, "notes_on_the_results": {"notes": ["VASP then ran HSE06 on six of the defect's structures and on the perfect cell, with the atoms held. Those are the states that were stable in r²SCAN or might become so, and the hybrid hasn't tested any other charge. The valence-band top is the perfect cell's highest level, moved by r²SCAN's step from its k-point to the true top, and the gap of 2.4 eV is HSE06's by our DFT code. These values leave out spin–orbit coupling, which narrows the ground state's gap by 0.15 eV.", "As the Fermi level rises through the gap, the defect's charge goes from +2 to 0, then −1, then −2. (+2/0) lies 0.73 eV above the valence-band top and 1.66 eV below the conduction-band bottom. It takes more than one electron at once, and there the charge +1 lies at most 0.73 eV higher (which is what a free hole adds to the charge of 0), so the size of any negative U isn't known. (0/−1) lies 1.14 eV above the valence-band top and 1.25 eV below the conduction-band bottom. (−1/−2) lies 1.16 eV above the valence-band top and 1.23 eV below the conduction-band bottom.", "Counting from the valence-band top, the study from r²SCAN+rVV10's energies, in the same gap, has (+2/−1) unsettled at 0.62 eV; (−1/−2) at 1.44 eV. That study's energy at a charge of −1 isn't plain r²SCAN's, whose self-interaction tends to spread a carrier. The trapped hole's energy is taken from its orbital, as calculated in the same structure without that carrier.", "At a charge of −2, its 3 nearest Se (at first 2.57 Å away) move about 0.15 Å inwards, and its nearest Te (at first 2.76 Å away) moves about 0.3 Å inwards. At a charge of −1, with one unpaired electron and 69% of the atoms' spin on one Te, its 3 nearest Se (at first 2.57 Å away) move about 0.2 Å inwards, and its nearest Te (at first 2.76 Å away) moves by under 0.05 Å on average. At a charge of 0, its 3 nearest Se (at first 2.57 Å away) move by 0.1 to 0.4 Å inwards, and its nearest Te (at first 2.76 Å away) moves about 0.7 Å inwards, and one Se and one Te have formed a bond of 2.63 Å. At a charge of +2, one Te atom nearby moves 3.2 Å, into the empty site, and then has 3 Se at 2.77 Å.", "With self-interaction taken out, the study in r²SCAN traps a hole 1.44 eV from the valence-band top, at a charge of −1. Methods can differ by half an eV or more on such a carrier, even on one structure.", "At a charge of +2 it has in effect become Te on Mg's site beside a vacancy of Te. No barrier to that change was calculated, so a plain vacancy may persist, with other levels. Only the nearest neighbours are listed, so longer bonds may be left out.", "The charge −1 is stable by only 0.01 eV, which is within this method's error, so it may not be stable at all."]}, "run_times": {"this_property": ["Our DFT code, r²SCAN single point, 2 runs (8 atoms): 8 s (36 k-points) and 30 s (200 k-points) on 4 vCPUs.", "Our DFT code, r²SCAN single point with band energies (8 atoms, 36 k-points, bands at 106 k-points): 9 s on 16 vCPUs (AMD EPYC).", "Our DFT code, r²SCAN single point with band energies, 2 runs (8 atoms): 8 s (75 k-points, bands at 4 k-points) and 13 s (36 k-points, bands at 5 k-points) on 4 vCPUs.", "Our DFT code, HSE06 single point (8 atoms, 48 k-points): 44 s on 16 vCPUs (AMD EPYC).", "Our DFT code, r²SCAN DFPT Γ-point phonons, permittivity and Born charges with their ground state (8 atoms, 72 k-points, 7×7×7 k-mesh for the density and further k-points of its own for the field's response): 2.6 min on 16 vCPUs (AMD EPYC).", "pydefect, finite-size charge corrections, 54 runs: 2 to 4 s each on 4 vCPUs (AMD EPYC), summing to 2.6 min.", "Its runs, timed or not, include those on the perfect crystal, and the semilocal search for the defect's structures."]}}